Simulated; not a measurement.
{"formula": "SrCaPo2", "space_group": "R-3m", "property": "relaxed structure and formation energy", "method": {"name": "r²SCAN+rVV10", "program": "our DFT code", "known_error": "On compounds with a large volume per atom in our tests, it missed measured formation enthalpies by 0.06 eV per atom and volumes by 1.7% on average."}, "notes": ["A learned potential took the relaxation's first steps, and DFT finished it. No distortion of lower symmetry was looked for, except any that an order of spins or orbitals brings, so the crystal may be unstable against one.", "The values with spin–orbit coupling rest on a further run, with no atom moved. All the others leave it out. In our tests on six compounds, our DFT code and VASP differed by 0.01 eV per atom on average in the coupling's effect on the formation energy.", "The hull is built from a list of measured and predicted phases of these elements, in the same method. Most of those were relaxed by a learned potential and then loosely by DFT, which in a few left the potential's cell as it was.", "Without spin–orbit coupling, which lowers free atoms of Tl, Pb, Bi and Po, the cohesive energy is too high.", "The density takes Po's mass number as 209.", "Our list of phases has no other structure of this formula, so none was compared.", "Nearly all the compounds of Po from which the hull is built are copies of like elements' compounds, so a missing competing phase is likelier than usual.", "Polonium has no stable isotope, so this crystal is radioactive.", "Without spin–orbit coupling, the gap in r²SCAN+rVV10 of a compound of Pb, Bi or Po can be far wider than the real one, as it is in PbTe and Bi₂Te₃.", "With spin–orbit coupling a gap in r²SCAN+rVV10 is usually too narrow, so it needn't be nearer the real one than the gap without."], "values": {"formation_energy_eV_per_atom": -1.693, "energy_above_hull_meV_per_atom": 5, "cohesive_energy_eV_per_atom": 3.96, "band_gap_eV": 1.8, "gap_is_direct": false, "least_direct_gap_eV": 2.38, "density_g_per_cm3": 6.15, "volume_Å3_per_atom": 36.86, "magnetic_order": "none", "formation_energy_with_spin_orbit_eV_per_atom": -1.582, "band_gap_with_spin_orbit_eV": 1.03, "least_direct_gap_with_spin_orbit_eV": 1.64, "dimensions_of_bonding": 3, "is_polar": false, "nearest_neighbours_Å": {"Ca–Po": 3.27, "Sr–Po": 3.39}, "neighbours": {"Sr": "6 Po at 3.39 Å [octahedron]", "Ca": "6 Po at 3.27 Å [octahedron]", "Po": "3 Ca at 3.27 Å and 3 Sr at 3.39 Å"}, "lowest_mixture_of_other_formulas": [{"formula": "CaPo", "space_group": "Fm-3m", "share_of_atoms": 0.5, "formation_energy_eV_per_atom": -1.632, "structure_is_by_analogy": true}, {"formula": "SrPo", "space_group": "Fm-3m", "share_of_atoms": 0.5, "formation_energy_eV_per_atom": -1.764}], "energy_above_that_mixture_meV_per_atom": 5}, "structure": {"cell": {"a": 4.705, "c": 23.068}, "sites": [["Sr", "3a", 0, 0, 0], ["Ca", "3b", 0, 0, 0.5], ["Po", "6c", 0, 0, 0.2457]], "relaxed_in": "r²SCAN+rVV10", "before_relaxation": {"source": "a guess, made by putting other elements into another crystal's structure, with its cell estimated from like compounds, by learned potentials and a fit to DFT's volumes", "space_group": "R-3m", "cell": {"a": 4.73, "c": 23.165}, "sites": [["Sr", "3a", 0, 0, 0], ["Ca", "3b", 0, 0, 0.5], ["Po", "6c", 0, 0, 0.2461]]}}, "notes_on_the_results": {"notes": ["The formation energy is relative to fcc Sr (ferromagnetic in r²SCAN+rVV10, unlike the real metal; the moments lower that metal by about 8 meV per Sr atom), fcc Ca and simple cubic Po.", "The relaxed crystal is itself among the listed phases, one built by analogy with a form of SrCaTe₂.", "No moments survive from a start with parallel spins.", "The band gap is indirect, from Γ to the zone-boundary point k = (0, 0.5, 1). The least direct gap lies at Γ. Here k is in the reciprocal axes of the conventional cell."]}, "run_times": {"relaxation_and_ground_state": ["The learned potential PET-MAD, first guess at the structure, which DFT may not use (4 atoms): 10 s on 4 vCPUs (AMD EPYC).", "Our DFT code, r²SCAN+rVV10 single point, 2 runs (4 atoms): 6 s (49 k-points) and 16 s (64 k-points, spin-polarised) on 4 vCPUs (Intel Xeon).", "Our DFT code, r²SCAN+rVV10 relaxation, 2 runs (4 atoms): 20 s (256 k-points, 2 steps) and 58 s (64 k-points, 9 steps) on 4 vCPUs (Intel Xeon).", "Our DFT code, r²SCAN+rVV10 single point with band energies, 2 runs (4 atoms, 64 k-points): 7 s (bands at 9 k-points) and 11 s (bands at 48 k-points) on 4 vCPUs (Intel Xeon).", "Our DFT code, r²SCAN+rVV10+SOC single point with band energies (4 atoms, 49 k-points, bands at 8 k-points): 25 s on 4 vCPUs (Intel Xeon).", "Our DFT code, r²SCAN+rVV10+SOC single point with band energies (4 atoms, 49 k-points, with a search for the band edges over many further k-points): 34 s on 16 vCPUs (Intel Xeon).", "Together these used 19 vCPU-minutes."]}}